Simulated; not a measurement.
{"fragment": "O", "formula": "O", "face": "Ti₅Si₃(0001)", "about": "Part of a network of reactions for the thermal atomic layer deposition of Ti5Si3 on itself. The slab was cut from the crystal at rev-vdW-DF2's lattice (a = 7.444, c = 5.105 Å), and is 7.7 Å thick, with its lowest 53% of atoms held and Si and Ti outermost. In rev-vdW-DF2 it had the lowest surface energy of 13 endings of 3 low-index faces that aren't polar, each in its smallest cell, at chemical potentials midway between those of the film's equilibria with its two neighbouring solids. It's a magnet in rev-vdW-DF2, with up to 0.3 μB on an atom, and the learned potentials that proposed its structures take no spin. In rev-vdW-DF2's tests of this slab with Cl, CO and an adatom, a finer k-mesh than the energies' moved an energy of adsorption by up to 0.005 eV (0.2%), and more held layers by 0.08 eV (3.8%), where the percentages are of those energies' mean size. The moments lie in the slab's held underside, and the calculated crystal has none. They vary by a few μB a cell with the method and the k-mesh, at little cost in energy. r²SCAN+rVV10 would make the clean slab a stronger magnet, and 10 meV an atom lower than without spin, but that state isn't used.", "method": "Plane-wave PAW DFT. rev-vdW-DF2 made the structures and vibrations, from starts that learned potentials proposed, and r²SCAN+rVV10, optB88-vdW and RPBE are single points on those structures. optB88-vdW is close kin to rev-vdW-DF2, so their agreement shows little, and RPBE has no dispersion, so it binds large fragments too weakly. A star marks what is adsorbed. Each fragment is alone in its cell on a clean face, where a film that grows is crowded and rough. Energies are electronic, with no zero-point energy unless they say so. The slab is Ti54Si36, with its lowest 48 atoms held, in a cell of 1.44 nm² by 22.5 Å, with a dipole correction. Its k-mesh is 2×2 shifted for structures and 3×3 shifted for energies, which are extrapolated from a Gaussian smearing of 0.2 eV. Each energy had a search for lower electronic states. rev-vdW-DF2's also tested for a magnet, and the other methods have spin only where it found one. Free molecules and solids were relaxed in rev-vdW-DF2 too, in cells and meshes of their own, and each method has one cutoff for them and the slab. Atoms count as bonded within 1.22 times the sum of their covalent radii plus 0.1 Å, and hollows of different stacking aren't told apart. Wavenumbers are with the slab held still, so by the reduced mass the stretch of a bond to one of its atoms is too low, by up to about half where that atom is much the lighter.", "search": "The learned potential PET-MAD relaxed 32 starts, which were made by docking it at random sites. Another learned potential relaxed 48 more starts. DFT relaxed 2 of the proposed structures.", "known_errors": ["Against 9 binding energies of H, O and small molecules on Ru, Rh and Ir, derived from measurements, the mean absolute error was 0.33 eV (29% of the mean size) in rev-vdW-DF2, 0.49 (43%) in r²SCAN+rVV10, 0.33 (29%) in optB88-vdW and 0.29 (25%) in RPBE. In rev-vdW-DF2, all of them were too strong. RPBE's error is mostly that of NH₃ and two alkanes, which it binds too weakly or not at all. In rev-vdW-DF2, 7 differences between them of over 0.2 eV (0.61 on average) were 25% off, and 100% had the right sign. So rev-vdW-DF2 missed our pass mark (0.2 eV and 25%, with differences under 50% off and 85% right in sign). Trends between faces are barely tested. No measured case had a halogen, a precursor or a large ligand, or was on Mo or a compound.", "A random 75 early fragments were searched again, about three times as hard and from another seed. In rev-vdW-DF2 that found a state over 0.1 eV lower (3% of a mean formation energy) in 6 of them, by at most 0.8 eV. The larger ones among them had had about 50 to 65 starts on PET-MAD, where later ones have 112."], "formation_energy_eV": {"reaction": "H2O(g) → O* + H2(g)", "rev-vdW-DF2": -3.5, "r²SCAN+rVV10": -3.56, "optB88-vdW": -3.63, "RPBE": -2.59, "range": "1.04 eV, 31% of their mean size (0.13 eV without RPBE)", "signs": "agree"}, "in_rev-vdW-DF2": {"bonded": "O to 6 Ti", "bonds_to_the_slab_Å": {"O1–Ti(s)": [2.1, 2.1, 2.1, 2.19, 2.19, 2.19]}, "bader_charge_e": -1.41, "work_function_eV": {"clean": 4.54, "with_it": 4.56}, "d_band_centre_of_the_bonded_atoms_when_clean_eV": 1.0, "moment_of_the_cell_μB": {"clean": 2.07, "with_it": 1.82}, "largest_move_of_a_slab_atom_Å": 0.1, "wavenumbers_cm-1": "382 409 410", "poses_and_their_eV_above_it_on_the_structures_mesh": [["O to 6 Ti", 0.0], ["O to 3 Ti", 0.24]], "structure_Å": "O1 0.00 0.00 -1.35; Ti(s) -1.56 -0.90 -2.59; Ti(s) 1.56 -0.90 -2.59; Ti(s) 0.00 1.80 -2.59; Ti(s) 0.00 -1.79 -0.25; Ti(s) -1.55 0.90 -0.24; Ti(s) 1.55 0.90 -0.25"}, "doubts": ["Some of these results are doubtful; see the notes after them."], "notes_on_the_results": {"doubts": ["It has no spin in r²SCAN+rVV10, which would make the slab a stronger magnet. Its energy includes rev-vdW-DF2's change with spin less the clean slab's, of -0.02 eV.", "It had the program's warning on its electronic state: unconfirmed state.", "It has an atom of O sunk below the slab's outer ones, and lies 0.24 eV in rev-vdW-DF2 under its lowest pose without that. Sites under a face weren't sought, so another face's or fragment's may have been missed."]}, "run_times": ["a search for a fragment's poses with the learned potential PET-MAD (91 atoms): 144 s on 16 vCPUs (Intel Xeon).", "relaxations with a learned potential, and not DFT (91 atoms): 4 s on one shared H100.", "rev-vdW-DF2 relaxation of a slab, 3 runs (90 to 91 atoms): 360 to 648 s each on 16 vCPUs (AMD EPYC, Intel Xeon).", "rev-vdW-DF2 single point on a slab, with a search for lower electronic states, 5 runs (90 to 91 atoms): 74 to 2,087 s each on 16 vCPUs (AMD EPYC, Intel Xeon).", "r²SCAN+rVV10 single point on a slab, with a search for lower electronic states, 2 runs (90 to 91 atoms): 187 to 361 s each on 16 vCPUs (AMD EPYC, Intel Xeon).", "optB88-vdW single point on a slab, with a search for lower electronic states, 2 runs (90 to 91 atoms): 1,603 to 4,158 s each on 16 vCPUs (Intel Xeon).", "RPBE single point on a slab, with a search for lower electronic states, 2 runs (90 to 91 atoms): 799 to 1,950 s each on 16 vCPUs (AMD EPYC, Intel Xeon).", "rev-vdW-DF2 force constants of an adsorbate by finite differences in the DFT code (91 atoms): 984 s on 16 vCPUs (Intel Xeon)."]}